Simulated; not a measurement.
{"material": "amorphous Ti₆₀Si₂₀La₁₄Hf₆ oxide", "nominal_atomic_percent": {"Hf": 2.05, "La": 4.78, "O": 65.87, "Si": 6.83, "Ti": 20.48}, "how_its_cells_were_made": "The learned potential PET-MAD-S 1.6 cooled 6 melts of about 99 atoms (starting temperature 2900 to 3600 K) at 64 to 79 K/ps, with its pressure corrected to DFT's, to 45% of their starting temperature, and then to 300 K in a few ps. VASP, in r²SCAN+rVV10 without spin, then relaxed each glass's atoms and volume at 0 K. Springs kept the hot anions from pairing. So fast a quench leaves more disorder than a real glass has, and the composition may really crystallise or unmix.", "cells": 6, "density": {"method": "The volume that VASP's r²SCAN+rVV10 gave after the learned potential's quench.", "known_error": "It was 4% from the measured density (root mean square) in 45 oxide glasses and dense films.", "g_per_cm3": 4.42}, "thermal_conductivity": {"method": "Calculated by the harmonic theory of Allen and Feldman, in r²SCAN+rVV10 without spin, by our plane-wave PAW DFT code. That relaxed each cell's atoms again at its volume, to 0.003 eV/Å, and found its force constants by perturbation theory, at 500 eV and Γ. They were interpolated to 4×4×4 wavevectors, with the long-ranged forces of the Born charges. A mode's diffusivity sums its couplings to the others by the heat flux, and we gave that sum's delta function a Gaussian's standard deviation of 1.2 to 1.3 meV, which is four spacings of the lower half of the modes. The modes have Bose–Einstein statistics, and the structure is frozen at every temperature. Anharmonicity, the long free paths of sound waves, any electrons' heat and a film's interfaces are left out.", "known_error": "It usually reads low, and it failed its check on films. For about 55 bulk oxide glasses at room temperature, it gave a median 0.8 of the measured value, and 0.65 to 1.1 for eight in ten. About a quarter of those were measured as diffusivities, which we multiplied by our own heat capacities. For 19 oxide and nitride films the median was 0.8 too, but that range was 0.5 to 1.6, and it predicted the changes between one laboratory's films no better than assuming none. In–Zn and In–Ga–Zn oxides read 0.45 to 0.75, and no oxide of Hf or Zr could be checked. Other temperatures are nearly unchecked, and the cold values can be much lower still, as Si₃N₄'s was at 100 K.", "numerical_tests": "In tests on three to fourteen oxide cells each, other k-points, a higher cutoff or HSE06 moved the value at 300 K by under 2%. Twice the atoms moved Al₂O₃'s by 2%, and SiO₂'s by −1 ± 8%. VASP's force constants, with our own sum, agreed within 3% in two cells.", "cautions": ["Some of these results are doubtful; see the notes after them."], "at_300_k_w_per_m_k": 0.93, "its_standard_error_over_the_cells": 0.02, "by_cell_at_300_k_w_per_m_k": {"1": 0.967, "2": 0.872, "3": 0.999, "4": 0.914, "5": 0.884, "6": 0.944}, "thermal_diffusivity_at_300_k_mm2_per_s": 0.385, "by_temperature_w_per_m_k": {"100 K": 0.432, "150 K": 0.619, "200 K": 0.756, "250 K": 0.857, "300 K": 0.93, "400 K": 1.02, "500 K": 1.08, "600 K": 1.11}, "notes_on_the_results": {"cautions": ["In cell 3, some interpolated modes away from Γ are imaginary, and are left out.", "In cell 3, halving or doubling the Gaussian changes the value at 100 K by 10%."]}}, "minimum_thermal_conductivity": {"method": "Cahill and Pohl's formula, for comparison, with the speeds of sound from Voigt's averages of VASP's r²SCAN+rVV10 elastic constants. For those a learned potential proposed how the ions follow a strain.", "known_error": "For about 75 oxides and nitrides, the value at 300 K was a median 1.0 times the measured one, and 0.7 to 1.6 for eight in ten. Such cells' Young's moduli average about a fifth under the measured ones, so the speeds are probably a tenth low.", "longitudinal_and_transverse_speeds_km_per_s": [5.73, 3.01], "at_300_k_w_per_m_k": 1.1, "at_high_temperature_w_per_m_k": 1.2}, "thermodynamics": {"method": "Our harmonic sums over the same r²SCAN+rVV10 modes of our DFT code, at constant volume.", "known_error": "They weren't checked against measurements. They leave out anharmonicity, expansion, the glass transition and the configurational entropy.", "heat_capacity_j_per_g_k": {"100 K": 0.207, "150 K": 0.325, "200 K": 0.418, "250 K": 0.49, "300 K": 0.546, "400 K": 0.62, "500 K": 0.664, "600 K": 0.692}, "vibrational_entropy_at_300_k_j_per_k_and_mole_of_atoms": 17.5, "zero_point_energy_mev_per_atom": 78.2}, "vibrations": {"method": "Our sums over the same harmonic r²SCAN+rVV10 modes and Allen–Feldman diffusivities of our DFT code, with the cells pooled. A participation ratio is 1 where all atoms share a mode's energy equally.", "known_error": "They weren't checked against measurements. In four cells of various glasses, VASP's wavenumbers agreed within about 5 cm⁻¹ (root mean square). So small a cell describes the lowest band poorly, and overstates a localised mode's participation ratio.", "columns": ["per cent of the modes", "their mean diffusivity in mm²/s", "per cent of the conductivity at 300 K", "their mean participation ratio at Γ", "per cent of the infrared intensity at Γ, by the Born charges of every cell"], "by_wavenumber_per_cm": {"0 to 100": [6.9, 0.653, 16.2, 0.18, 0.8], "100 to 200": [15.4, 0.455, 24.6, 0.38, 4.7], "200 to 300": [16.6, 0.386, 20.9, 0.46, 10.3], "300 to 400": [15.1, 0.339, 14.9, 0.44, 16.8], "400 to 500": [12.6, 0.294, 9.4, 0.39, 14.7], "500 to 600": [10.6, 0.287, 6.5, 0.34, 16.7], "600 to 700": [7.0, 0.293, 3.5, 0.29, 10.5], "700 to 800": [4.6, 0.309, 2.0, 0.24, 8.5], "800 to 900": [4.7, 0.225, 1.1, 0.14, 7.1], "900 to 1000": [4.3, 0.172, 0.6, 0.11, 6.0], "1000 to 1100": [2.0, 0.145, 0.2, 0.07, 3.6], "1100 to 1200": [0.2, 0.046, 0.0, 0.03, 0.4]}}, "dielectric_response": {"method": "Perturbation theory in r²SCAN+rVV10 by our DFT code, on a shifted 2×2×2 mesh, with the ions' part from the harmonic modes at Γ. One soft mode can dominate that part in a cell, so these are medians over every cell.", "known_error": "These weren't themselves checked against measurements. In 356 oxide cells both constants were a median 2% above those of a method in VASP, whose static constant erred by about 25% against measured oxides. That one was 1.6 to 1.8 times too high for five of nine films with much La or Zr, and only 0.4 to 0.6 of the four highest measured constants, those of Nb₂O₅, SrTa₂O₆, LaLuO₃ and a bismuth borate.", "electronic_dielectric_constant": 4.46, "static_dielectric_constant": 20.3, "mean_born_charges_e": {"Hf": 5.33, "La": 4.49, "O": -2.36, "Si": 3.72, "Ti": 4.83}}, "run_times": ["r²SCAN+rVV10 relaxation, perturbation theory with a field and Allen–Feldman sums in our DFT code, 6 runs (97 to 102 atoms): 467 to 616 s each on 16 vCPUs (AMD EPYC)."]}